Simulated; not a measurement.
{"formula": "Mg14CdZnO16", "space_group": "P4/mmm", "property": "dielectric response", "method": {"name": "r²SCAN perturbation theory, at 0 K", "program": "dft", "known_error": "In our tests against measurements, in r²SCAN, electronic permittivities of main-group and closed-shell compounds were typically 4% too high (65 crystals), and static ones under 20 were 4% off (85, mostly measured at room temperature)."}, "notes": ["But for a few atoms, the crystal's cell is nearly 16 copies of a smaller one. The smaller cell's bands and phonon branches are folded into this one's zone, so a gap may be direct, or a state or mode lie at Γ, only by that folding.", "The indices and the reflectance, at normal incidence, hold well below the gap and above the vibrations, and the polarisability is by Clausius and Mossotti's relation. A single permittivity is a mean over directions, and the single index and the reflectance follow from the mean electronic permittivity. The principal indices are listed lowest first, and the birefringence is their spread.", "Tensors have x along a and y in the plane of a and b, and a Born tensor is that of the atom at its site's listed position, with a row for each direction of the field. An element's sites are numbered in the structure's order.", "The listed frequencies are harmonic, at Γ and transverse, with each degenerate set given once. Stability away from Γ wasn't calculated.", "The remaining notes are on the crystal's structure and ground state.", "The gap in r²SCAN is typically 20 to 30% too narrow, by our tests."], "structure": {"cell": {"a": 8.503, "c": 4.259}, "sites": [["Mg", "2e", 0, 0.5, 0.5], ["Mg", "4k", 0.2526, 0.2526, 0.5], ["Mg", "4l", 0.2554, 0, 0], ["Mg", "4n", 0.2507, 0.5, 0], ["Cd", "1b", 0, 0, 0.5], ["Zn", "1d", 0.5, 0.5, 0.5], ["O", "1a", 0, 0, 0], ["O", "1c", 0.5, 0.5, 0], ["O", "2f", 0, 0.5, 0], ["O", "4j", 0.2499, 0.2499, 0], ["O", "4m", 0.265, 0, 0.5], ["O", "4o", 0.2495, 0.5, 0.5]], "relaxed_in": "r²SCAN", "starting_structure": "a calculated one from the Materials Project"}, "values": {"static_permittivity": 11.7, "electronic_permittivity": 3.23, "ionic_permittivity": 8.47, "refractive_index": 1.8, "principal_refractive_indices": [1.791, 1.791, 1.807], "birefringence": 0.016, "reflectance_below_the_gap": 0.081, "electronic_polarisability_Å3_per_formula_unit": 31.3, "static_permittivity_tensor": [[11.6, 0, 0], [0, 11.6, 0], [0, 0, 11.9]], "electronic_permittivity_tensor": [[3.21, 0, 0], [0, 3.21, 0], [0, 0, 3.27]], "born_charges_e": [{"site": "Mg1", "mean": 2.05, "tensor": [[2.11, 0, 0], [0, 2.08, 0], [0, 0, 1.96]]}, {"site": "Mg2", "mean": 2.01, "tensor": [[2.02, 0.12, 0], [0.12, 2.02, 0], [0, 0, 1.99]]}, {"site": "Mg3", "mean": 2.0, "tensor": [[2.02, 0, 0], [0, 1.96, 0], [0, 0, 2.02]]}, {"site": "Mg4", "mean": 2.01}, {"site": "Cd", "mean": 2.17, "tensor": [[2.12, 0, 0], [0, 2.12, 0], [0, 0, 2.27]]}, {"site": "Zn", "mean": 2.24, "tensor": [[2.19, 0, 0], [0, 2.19, 0], [0, 0, 2.35]]}, {"site": "O1", "mean": -2.03, "tensor": [[-1.86, 0, 0], [0, -1.86, 0], [0, 0, -2.37]]}, {"site": "O2", "mean": -2.08, "tensor": [[-1.89, 0, 0], [0, -1.89, 0], [0, 0, -2.46]]}, {"site": "O3", "mean": -2.04, "tensor": [[-2.04, 0, 0], [0, -2.07, 0], [0, 0, -2.01]]}, {"site": "O4", "mean": -1.99, "tensor": [[-1.99, -0.05, 0], [-0.05, -1.99, 0], [0, 0, -1.99]]}, {"site": "O5", "mean": -2.05, "tensor": [[-2.21, 0, 0], [0, -1.96, 0], [0, 0, -1.98]]}, {"site": "O6", "mean": -2.06, "tensor": [[-2.23, 0, 0], [0, -1.98, 0], [0, 0, -1.97]]}], "infrared_active_frequencies_cm-1": [122, 140, 168, 173, 257, 275, 280, 294, 300, 300, 320, 350, 351, 359, 375, 376, 384, 392, 403, 412, 421, 437, 451, 453, 513, 524, 568, 582, 592, 650], "permittivity_that_each_adds": [0.0, 0.08, 0.14, 0.4, 0.01, 0.09, 0.01, 0.01, 0.03, 0.5, 0.07, 2.6, 1.61, 0.98, 0.74, 0.04, 0.75, 0.02, 0.17, 0.0, 0.0, 0.0, 0.0, 0.01, 0.0, 0.0, 0.02, 0.14, 0.04, 0.04], "other_optical_frequencies_cm-1": [202, 210, 212, 219, 242, 250, 279, 303, 308, 313, 314, 325, 328, 334, 355, 357, 358, 365, 368, 372, 373, 379, 402, 403, 404, 409, 416, 430, 454, 466, 472, 476, 484, 486, 571, 600, 637, 646], "highest_polar_longitudinal_frequency_cm-1": 709}, "ground_state": {"method": "r²SCAN", "program": "dft", "energy_above_hull_meV_per_atom": 37, "magnetic_order": "none"}, "notes_on_the_results": {"notes": ["Of the 8.47 that the ions add to the mean permittivity, 2.60 comes from the vibration at 350 cm⁻¹ (kinetic energy 58% O and 42% Mg), 1.61 from that at 351 cm⁻¹ (53% Mg and 44% O) and 0.98 from that at 359 cm⁻¹ (77% Mg and 23% O). The lowest vibration that adds 0.1 or more is at 168 cm⁻¹ (65% Zn, 13% Mg, 11% Cd and 10% O), and adds 0.14. The polar vibrations' mean frequency, weighted by what each adds and taken over inverse squares, is 323 cm⁻¹.", "The lowest optical vibration's kinetic energy is 62% Cd, 20% Zn and 11% O, and the highest one's 92% O.", "The structure's symmetry forbids piezoelectricity."]}, "run_times": {"this_property": ["r²SCAN DFPT Γ-point phonons, permittivity and Born charges with their ground state (32 atoms, 32 k-points, further k-points of its own for the field's response): 44 s on 16 vCPUs (AMD EPYC)."]}}